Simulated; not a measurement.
{"formula": "MnScInS4", "space_group": "Imma", "property": "lattice thermal conductivity", "of": {"temperature_K": 300}, "method": {"name": "the phonons' Boltzmann equation with three-phonon, four-phonon and isotope scattering but none by electrons or spins, and wave-like tunnelling between branches, on forces from r²SCAN", "program": "The DFT code, phono3py 4.13 and FourPhonon 1.3, with our own scripts for the force constants", "known_error": "In our test of r²SCAN near 300 K on 44 crystals that are bonded in three dimensions, it lay typically 13% above single crystals' measured values and 50% above polycrystals', and one in ten was off by a factor of 2. None of those was a metal or a magnet, or held hydrogen."}, "notes": ["The crystal is taken as perfectly ordered, and any mixing of its elements on one kind of site, as in a solid solution, would usually lower the conductivity, and greatly if their masses differ widely.", "The conductivity is a mean over directions, for the perfect lattice as it is at 0 K, whether or not that survives to this temperature.", "The force constants were fitted to the forces in 50 randomly displaced supercells, without the long-range forces of Born charges, which need a gap.", "The forces are those of the antiferromagnetic state that was calculated, at 0 K. Heat that the spins carry is left out, and so is their scattering of phonons. That scattering would lower the lattice's part, above all where the spins are disordered.", "In r²SCAN the crystal has no gap, or one of under 0.1 eV. Heat that electrons carry, which is most of a good metal's, is left out, and so is their scattering of phonons. In our test, InAs, InSb and black phosphorus, whose calculated gaps are under 0.1 eV, came within 13% of their measured conductivities. Cu, TiC and θ-TaN came within 15% of the lattice's part in published calculations that have that scattering, but W was 4 times as high. Al was about 2 to 3.5 times as high as published even without it. TiN, HfN, TaC and NbC, which were checked for their high values, were 4 to 9 times as high as published lattice parts.", "The strongest bonds set the cubic forces' share, which says little of a loosely held atom.", "The carriers' medians are weighted by the heat that each mode carries, and that of the free path needn't be the product of the other two. These medians follow whichever modes still carry the heat, so more scattering can raise them.", "Branches are counted from the lowest at each wavevector.", "The phonons' mesh has 490 wavevectors, and a listed mode's share of the heat is that of all its equivalent wavevectors together. The modes nearest Γ also stand for the longer waves that the mesh misses, so their shares, and those of the lowest frequencies, depend on the mesh.", "Tunnelling between branches is in the conductivity, and is left out of the shares of the heat and of the medians.", "An element's sites are numbered in the order in which the structure lists them.", "The heat capacity and the diffusivity too are the vibrations' alone.", "The supercells' electrons are smeared by 0.2 eV, which weakens any anomaly that comes from the Fermi surface.", "Wavevectors q are in the reciprocal axes of the conventional cell.", "The remaining notes are on the crystal's structure and ground state.", "r²SCAN can give a metal moments that are too large, or that the real one lacks, and can choose the wrong order."], "caution": "The crystal's structure or ground state is in some doubt; see the notes after the results.", "values": {"conductivity_W_per_m_K": 5.4, "conductivity_by_axis_W_per_m_K": {"a": 5.2, "b": 5.8, "c": 5.0}, "isotopically_pure_conductivity_W_per_m_K": 5.4, "conductivity_in_100_nm_grains_W_per_m_K": 2.6, "conductivity_by_axis_within_one_100_nm_grain_W_per_m_K": {"a": 2.4, "b": 3.0, "c": 2.4}, "frequency_below_which_heat_is_carried_in_100_nm_grains_cm-1": {"50%": 53, "90%": 161}, "percent_of_heat_by_the_lowest_three_branches_in_100_nm_grains": 68, "lattice_thermal_diffusivity_mm2_per_s": 3.1, "isochoric_heat_capacity_MJ_per_m3_K": 1.74, "heat_carriers": {"median_free_path_nm": 120, "median_speed_km_per_s": 2.8, "median_lifetime_ps": 33, "percent_of_heat_capacity_that_carries_half_the_heat": 0.33}, "frequency_below_which_heat_is_carried_cm-1": {"50%": 37, "90%": 112}, "percent_of_heat_by_frequency_cm-1": {"0 to 20": 17, "20 to 40": 38, "40 to 60": 25, "60 to 80": 6, "80 to 100": 2, "100 to 120": 3, "120 to 140": 3, "140 to 160": 1, "over 160": 5}, "percent_of_heat_by_branch": {"1": 23, "2": 40, "3": 22, "4": 1, "5": 1, "6": 0, "7 to 42": 13}, "modes_that_carry_the_most_heat": [{"branch": 2, "at": "q = (1/7, 0, 0)", "equivalent_wavevectors": 2, "frequency_cm-1": 20, "speed_km_per_s": 3.0, "lifetime_ps": 260, "percent_of_heat": 4.8}, {"branch": 3, "at": "q = (0, 1/7, 0)", "equivalent_wavevectors": 2, "frequency_cm-1": 36, "speed_km_per_s": 5.6, "lifetime_ps": 76, "percent_of_heat": 4.7}, {"branch": 2, "at": "q = (1/7, 1/7, 1/5)", "equivalent_wavevectors": 8, "frequency_cm-1": 34, "speed_km_per_s": 2.9, "lifetime_ps": 90, "percent_of_heat": 4.6}, {"branch": 3, "at": "q = (1/7, 0, 0)", "equivalent_wavevectors": 2, "frequency_cm-1": 35, "speed_km_per_s": 5.4, "lifetime_ps": 74, "percent_of_heat": 4.4}, {"branch": 1, "at": "q = (0, 0, 1/5)", "equivalent_wavevectors": 2, "frequency_cm-1": 19, "speed_km_per_s": 2.9, "lifetime_ps": 250, "percent_of_heat": 4.1}, {"branch": 2, "at": "q = (1/7, 1/7, 0)", "equivalent_wavevectors": 4, "frequency_cm-1": 28, "speed_km_per_s": 2.9, "lifetime_ps": 130, "percent_of_heat": 3.8}, {"branch": 2, "at": "q = (0, 1/7, 0)", "equivalent_wavevectors": 2, "frequency_cm-1": 20, "speed_km_per_s": 3.1, "lifetime_ps": 190, "percent_of_heat": 3.6}, {"branch": 2, "at": "q = (0, 0, 1/5)", "equivalent_wavevectors": 2, "frequency_cm-1": 19, "speed_km_per_s": 3.0, "lifetime_ps": 200, "percent_of_heat": 3.5}], "heat_capacity_weighted_anharmonic_linewidth_percent_of_frequency": 2.4, "cubic_forces_at_classical_thermal_displacements_percent_of_harmonic": 21, "four_phonon_percent_of_heat_carrying_phonons_scattering": 9, "tunnelling_percent_of_conductivity": 5}, "structure": {"cell": {"a": 7.502, "b": 7.579, "c": 10.731}, "sites": [["Mn", "4c", 0.25, 0.25, 0.25], ["Sc", "4a", 0, 0, 0], ["In", "4e", 0, 0.25, 0.6342], ["S", "8h", 0, 0.0216, 0.2397], ["S", "8i", 0.2352, 0.25, 0.0067]], "relaxed_in": "r²SCAN", "starting_structure": "a calculated one from the Alexandria database"}, "ground_state": {"method": "r²SCAN", "program": "dft", "energy_above_hull_meV_per_atom": 27, "magnetic_order": "antiferromagnetic"}, "notes_on_the_results": {"notes": ["The conductivity would be 9% higher without four-phonon scattering, and unchanged in the relaxation-time approximation.", "Our own correction for the longest sound waves, which phono3py's mesh samples poorly, gives 19% of the conductivity.", "The grains' walls are taken to scatter every phonon. The conductivity in grains includes 0.26 W/(m K) of tunnelling, which was calculated again with the walls' scattering added to the modes' widths. The values by axis within one grain include tunnelling.", "Tunnelling isn't calculated again for the mean values without four-phonon scattering and with one isotope of each element, but is held at 0.26 W/(m K).", "By the fitted force constants, the lowest optical mode at Γ is 68 cm⁻¹, with 40% of its kinetic energy on Mn, 33% on In and 27% on S (14% on S1 and 13% on S2); and the lowest mode of the waves that double the cell, at q = (1/2, 0, 1/2), is 49 cm⁻¹, with 36% of its kinetic energy on S (19% on S1 and 18% on S2), 28% on In, 19% on Sc and 17% on Mn. A mode can be low because its atoms are heavy, so these shares needn't show which atom is held most loosely.", "A separate calculation of its harmonic spectrum, by frozen waves, found no imaginary mode at its own wavevectors.", "The remaining notes are on the crystal's structure and ground state.", "The ground state's bands, in r²SCAN, touch or overlap only slightly, and that functional can close a real gap."]}, "run_times": {"this_property": ["Drawing of randomly displaced supercells: 2 s on 4 vCPUs (AMD EPYC).", "r²SCAN single point, 54 runs (spin-polarised): from 83 s (84 atoms, 12 k-points) to 6.2 min (140 atoms, 18 k-points) on 16 vCPUs, summing to 2.5 h.", "phono3py and FourPhonon, phonon Boltzmann transport with three-phonon scattering and randomly sampled four-phonon processes, after a fit of force constants to given forces (14 atoms, 490 three-phonon q-points): 4.1 min on 16 vCPUs (AMD EPYC).", "Together these used 42 vCPU-hours."]}}